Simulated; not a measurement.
{"formula": "Pb3Bi2S6", "space_group": "Cmcm", "property": "the elastic constants, and the bulk, shear and Young's moduli, in a hybrid", "method": {"name": "small strains in a hybrid, starting from the crystal as relaxed in HSEsol", "program": "dft", "run_in": "HSEsol", "as_run": ["The DFT code strained the relaxed crystal in HSEsol. Its stresses are corrected for a coarse k-mesh by runs of r²SCAN."], "in_general": "The crystal is strained slightly along each independent direction, in the hybrid that relaxed it and its own magnetic order. Each cell's atoms are relaxed on a coarse k-mesh, and r²SCAN's change of stress on a fine one corrects for that, except in a magnetic or correlated insulator, or where a strain nearly closes r²SCAN's gap. The moduli are Hill's means at 0 K. The DFT code relaxes the crystal and each strained cell's atoms, and gives the stresses. Our own scripts combine them and fit the constants.", "caveats": ["The real crystal has Pb and Bi mixed almost equally on two sites. This is an ordered model of it, with Bi on the one that it seems to prefer."]}, "notes": ["The DFT code strained the relaxed crystal in HSEsol. Its stresses are corrected for a coarse k-mesh by runs of r²SCAN."], "caution": "Some of these results are doubtful; see the notes after them.", "structure": {"cell": {"a": 4.058, "b": 13.316, "c": 20.535}, "sites": [["Pb", "4c", 0, 0.1833, 0.25], ["Bi", "8f", 0, 0.0845, 0.6332], ["Pb", "8f", 0, 0.3574, 0.5474], ["S", "4a", 0, 0, 0], ["S", "4c", 0, 0.8294, 0.25], ["S", "8f", 0, 0.2734, 0.1056], ["S", "8f", 0, 0.4515, 0.6645]], "relaxed_in": "HSEsol", "starting_structure": "a guess, made by exchanging Pb and Bi on two sites of an entry of the Crystallography Open Database"}, "values": {"bulk_modulus_in_GPa": null, "shear_modulus_in_GPa": null, "Young's_modulus_in_GPa": null}, "notes_on_the_results": {"notes": ["Stiffness: a strain of about 1% moves atoms by up to 0.28 Å, too far for the stresses to be taken as linear in it, so there are no reliable elastic constants. The crystal is very soft along that motion, or unstable. Atoms of the site Pb1 move furthest, one of them roughly along [110], under the strain ε₃ = +1%, ε₆ = −1.5% (x along a and y in the plane of a and b).", "A linear fit to the stresses all the same gives, in GPa, C₁₁ = 109, C₁₂ = 49.7, C₁₃ = 35.8, C₂₂ = 80.0, C₂₃ = 35.7, C₃₃ = 88.7, C₄₄ = −10.3, C₅₅ = 21.5, C₆₆ = 39.2 (atoms relaxed under strains of about 1%, x along a and y in the plane of a and b). By those the crystal would be mechanically unstable. These numbers may be far off, and don't count as results."]}, "run_times": {"this_calculation": ["r²SCAN relaxation in a fixed cell for the elastic constants, 7 runs (22 atoms, 120 k-points): from 47 s (6 steps) to 4.1 min (7 steps) on 16 vCPUs, summing to 11 min.", "HSEsol relaxation in a fixed cell for the elastic constants, 6 runs (22 atoms, 12 k-points): from 11 min (12 steps) to 34 min (15 steps) on 16 vCPUs, summing to 2.1 h.", "r²SCAN single point for the elastic constants, 6 runs (22 atoms, 12 k-points): 15 to 19 s each on 4 vCPUs (Intel Xeon), summing to 1.7 min.", "r²SCAN single point for the elastic constants, 6 runs (22 atoms, 120 k-points): 15 to 23 s each on 16 vCPUs, summing to 1.9 min.", "Together these used 37 vCPU-hours."]}}